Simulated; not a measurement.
{"formula": "SrSnS3", "space_group": "Pnma", "property": "vacancy", "of": {"defect": "Sn vacancy", "charge": 0}, "method": {"name": "r²SCAN supercell, relaxed in a fixed cell", "program": "dft", "known_error": "In 25 pure metals the vacancy's energy was 0.3 eV from the measured one on average and up to 1.1 eV off, and five vacancies other than O's in compounds with a gap were 0.2 to 1.1 eV too low; no alloy or metallic compound was checked, and of magnetic compounds only two oxides, whose O vacancies were 0.3 and 0.9 eV too high."}, "notes": ["Only the neutral defect was calculated, though in a crystal with a gap a charged one may cost less.", "The values leave out spin–orbit coupling.", "The remaining notes are on the crystal's structure and ground state.", "The gap in r²SCAN is typically 20 to 30% too narrow, by our tests."], "structure": {"cell": {"a": 8.336, "b": 3.888, "c": 14.179}, "sites": [["Sr", "4c", 0.0754, 0.25, 0.1769], ["Sn", "4c", 0.3278, 0.25, 0.9422], ["S", "4c", 0.2039, 0.25, 0.785], ["S", "4c", 0.3472, 0.25, 0.5047], ["S", "4c", 0.4737, 0.25, 0.1043]], "relaxed_in": "r²SCAN", "starting_structure": "a calculated one from the Materials Project"}, "values": {"formation_energy_with_its_atom_put_in_its_element_eV": null, "element_as": null, "change_of_net_moment_muB": null}, "ground_state": {"method": "r²SCAN", "program": "dft", "energy_above_hull_meV_per_atom": 4, "magnetic_order": "none"}, "notes_on_the_results": {"notes": ["Its energy isn't settled. Of the 57 atoms over 5.2 Å away, it moves 1 by more than the 0.5 Å that is allowed. The largest such move is S's 0.67 Å, so the supercell may be too small for it, or the crystal unstable. In a supercell of 80 atoms that repeats every 11.4 Å, the calculation gave 3.05 eV for the vacancy, against grey Sn (space group Fd-3m). A lone vacancy's energy in this crystal may be very different, so nothing here counts as a value. A learned potential (PET-OMat) gave DFT its first guess. Ten further starting structures for DFT had a new bond or two between the vacancy's anions, or one anion moved into the empty site. Those gave no clearly lower form."]}, "run_times": {"this_property": ["The learned potential PET-OMat, relaxations of a supercell with a vacancy (79 atoms, 1 defect position): 1.7 min on 16 vCPUs (AMD EPYC).", "r²SCAN relaxation in a fixed cell, 14 runs (4 k-points): from 30 s (79 atoms, 6 steps) to 2.5 min (79 atoms, 12 steps) on 16 vCPUs, summing to 16 min.", "r²SCAN single point, 30 runs (79 atoms): from 19 s to 65 s (both of those: 4 k-points, spin-polarised) on 16 vCPUs, summing to 17 min.", "r²SCAN single point (20 atoms, 32 k-points): 26 s on 4 vCPUs (Intel Xeon).", "Together these used 9.3 vCPU-hours.", "Its runs, timed or not, include those on the perfect crystal, but not any shared ones behind its element's energy."]}}